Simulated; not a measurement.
{"formula": "La9Ru4In5", "space_group": "I4/mmm", "property": "orbital make-up of the electronic states", "method": {"name": "r²SCAN, with Löwdin's projections of the states", "program": "our DFT code", "known_error": "In our tests on 61 crystals, our DFT code and VASP agreed within 0.05 eV on a centre and 1 point on a share nine times in ten, but another choice of orbitals often changes a share by 10 to 60% of itself, and typically moves a centre by 0.1 eV, or by 0.3 for an early metal's d and 0.7 for a metal's p."}, "notes": ["Our DFT code projects the states on free atoms' orbitals, made orthogonal by Löwdin's method, and our own script averages over energy, so counts and shares are approximate.", "A shell's centre is the mean energy of the middle 80% of its filled states, over all its element's atoms, and its marks are the means around their 10% and 90% points. Its count includes its share of the bonds, so a formally empty shell has one too.", "Energies are from the Fermi level, and states are counted down to −12 eV, or −17 for La 5d, In 5s and In 5p. A shell may have gaps between its marks, so its centre is a mean and needn't be a level. Weight in a distant band can pull a mark far out, and the centre too.", "Densities of states are of both spins, and are converged to about 5%, except beside narrow peaks and in dips. Those at the Fermi level are averaged over about 0.1 eV, so beside a steep edge they take in its tail.", "The rest of the states lies in shells that aren't named, such as most elements' outer s, or in no orbital, as between the atoms. Most metals' empty p shells aren't projected on, so their neighbours' counts and shares take in part of that weight.", "The d shell of La is wide enough to take in part of the neighbours' states, so its weight in the filled states and at the Fermi level can be too high.", "The f shell of La is empty in the free atom, so its count is mixed in from other states, and its weight in the filled states and at the Fermi level depends much on the projection.", "These states are calculated without spin–orbit coupling, which would split In 5p."], "values": {"filled_shells": {"La 5d": {"electrons_per_atom": 2.2, "centre_eV": -1.72, "lower_mark_eV": -4.4, "upper_mark_eV": -0.3}, "La 4f": {"electrons_per_atom": 0.2, "centre_eV": -1.39, "lower_mark_eV": -2.8, "upper_mark_eV": -0.3}, "Ru 4d": {"electrons_per_atom": 7.3, "centre_eV": -1.87, "lower_mark_eV": -2.7, "upper_mark_eV": -0.7}, "In 5s": {"electrons_per_atom": 1.2, "centre_eV": -5.57, "lower_mark_eV": -6.1, "upper_mark_eV": -3.5}, "In 5p": {"electrons_per_atom": 2.0, "centre_eV": -1.6, "lower_mark_eV": -3.0, "upper_mark_eV": -0.4}}, "states_at_the_fermi_level_per_eV_per_atom": 0.69, "mean_states_per_eV_per_atom_in_ranges_from_the_fermi_level": {"−1.5 to 0 eV": 0.9, "−0.3 to 0 eV": 0.7, "0 to 0.3 eV": 0.64, "0 to 1.5 eV": 0.79}, "shares_at_the_fermi_level_percent": {"La 5d": 49, "In 5p": 19, "Ru 4d": 18, "La 4f": 6, "In 5s": 1, "the rest": 8}, "states_at_the_fermi_level_per_eV_per_atom_of_its_element": {"La 5d": 0.68, "La 4f": 0.078, "Ru 4d": 0.56, "In 5s": 0.018, "In 5p": 0.47}}, "structure": {"cell": {"a": 10.884, "c": 8.368}, "sites": [["La", "2a", 0, 0, 0], ["La", "16n", 0, 0.2788, 0.3011], ["Ru", "8i", 0.3484, 0, 0], ["In", "2b", 0, 0, 0.5], ["In", "8h", 0.2196, 0.2196, 0]], "relaxed_in": "r²SCAN", "starting_structure": "a calculated one from the Open Quantum Materials Database"}, "ground_state": {"method": "r²SCAN", "program": "our DFT code", "energy_above_hull_meV_per_atom": 0, "magnetic_order": "none"}, "notes_on_the_results": {"notes": ["Within 1.5 eV of the Fermi level the density of states, per eV and atom and averaged over about 0.1 eV, is highest (1.35) at the upper end of that range. Within 1.5 eV of the Fermi level it is lowest (0.54) at +0.85 eV."]}, "run_times": {"this_property": ["Our DFT code, r²SCAN single point with density of states (18 atoms, 6×6×6 k-mesh, 10×10×10 k-mesh for the density of states): 59 s on 16 vCPUs (AMD EPYC)."]}}